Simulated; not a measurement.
{"material": "IrGa on 3C-SiC(110)", "family": "contacts to silicon carbide", "design": {"semiconductor": "3C-SiC", "face": "(110)", "contact": "IrGa"}, "name": "IrGa on 3C-SiC(110)", "semiconductor": "3C-SiC", "semiconductor_face": "(110)", "contact": "IrGa", "contact_structure": "relaxed from COD 1523837", "contact_space_group": "Pm-3m", "spin": "none, so any magnetic order is left out", "terminating_element": null, "segregated_element": null, "method": "Periodic cells of alternating semiconductor and contact, each with two interfaces and its own orientation of the contact, which takes the strain. The learned potential PET-MAD chose each cell's endings and arrangement. Our DFT code then relaxed all but the semiconductor's middle in r²SCAN (PAW, 480 eV). A barrier joins r²SCAN's Fermi level to the bulk's HSE06 band edges through the electrostatic potential in that middle, with spin–orbit coupling in the valence edge. It and the interface energy are means of the cell's two interfaces. The interface energy is against the bulk semiconductor and the strained contact, whose strain energy is the learned potential's, at the chemical potentials given, which are in the middle of any range that is left free, and against the pure element for any added atoms. That with no reservoir has each cell at the potentials that favour it least, of those that the two crystals allow. A relaxation has settled once its forces are under 0.12 eV/Å and the next step promises under 0.03 eV, or once they are under 0.35 eV/Å and two steps have gained under 0.03 eV.", "check_against_measurements": {"summary": "This method failed its comparison with measurements on such contacts. Against 8 published barriers of cleanly laid or reacted contacts on bare 6H-SiC, it was 0.39 eV off (root mean square), and 0.18 eV too high on average. Seven more, on oxygen-covered 3C-SiC, were 0.71 eV too low. Over all 15, the difference between two contacts was 0.51 eV off, which is worse than the 0.41 eV of predicting none, and had the right sign in only 12 of 23 pairs that differ by 0.2 eV or more. Most compounds, and interface energies, are unchecked. The calculated gaps are 0.11 to 0.14 eV under the measured ones in Hara's thesis (Kyoto University). So these values are this method's, and aren't known to be a real contact's.", "properties": {}}, "notes": ["every interface is clean and at 0 K; the search lets the outer 3 to 4 Å of each crystal mix, which for a reactive metal can take up most or all of the contact, as that may be only 11 Å thick", "the search is short and can miss the lowest arrangement, and the barriers have no image lowering or band bending", "the k-mesh is shifted to leave out the zone's centre, so states at a band's very edge aren't sampled; a negative barrier means that the Fermi level lies in the band, and its size is rough", "VASP supplied the band edges' small steps from the k-mesh to the true extrema, and the spin–orbit shift"], "electron_barrier_eV": 0.93, "hole_barrier_eV": 1.3, "hse06_band_gap_eV": 2.22, "interface_energy_J_per_m2": 1.7, "interface_energy_with_no_reservoir_J_per_m2": 1.93, "values_are": "means over the cells", "cells_without_a_result": 0, "barrier_standard_error_eV": 0.16, "barrier_standard_error_is": "from the 0.27 eV by which such a contact's cells usually scatter", "chemical_potentials_against_the_elements_eV": {"Si": -0.36, "C": -0.36, "Ir": -0.43, "Ga": -0.43}, "cells": [{"contact_face": "(110)", "contact_strains_percent": [1.7, 1.7], "area_angstrom2": 26.8, "formula": "C24Ga14Ir14Si24", "electron_barrier_eV": 1.12, "hole_barrier_eV": 1.1, "interface_energy_J_per_m2": 1.58, "k_mesh": [6, 6, 1], "largest_force_eV_per_angstrom": 0.105, "relaxation_settled": true, "thickest_mixed_layer_angstrom": 0.0, "contact_atoms": 28, "contact_atoms_over_3.6_angstrom_from_the_semiconductors": 20, "structure_from_the_learned_potential": {"lattice_angstrom": [[3.079, 4.354, 0.0], [-3.079, 4.354, 0.0], [-1.532, 2.174, 33.948]], "species": ["Ga", "Ga", "Ir", "Ir", "Ir", "Ir", "Ga", "Ga", "Si", "Si", "C", "C", "C", "C", "Si", "Si", "Si", "C", "Si", "C", "Si", "C", "Si", "C", "Si", "C", "Si", "C", "Si", "C", "Si", "C", "Si", "C", "Si", "C", "Si", "C", "Si", "C", "Si", "C", "Si", "C", "Si", "C", "Si", "C", "Si", "Si", "C", "C", "C", "C", "Si", "Si", "Ga", "Ga", "Ir", "Ir", "Ir", "Ir", "Ga", "Ga", "Ir", "Ga", "Ir", "Ga", "Ir", "Ga", "Ir", "Ga", "Ir", "Ga", "Ir", "Ga"], "cartesian_positions_angstrom": [[0.002, 1.581, -12.801], [0.002, 5.934, -12.801], [-1.538, 3.752, -12.813], [1.541, 3.752, -12.813], [1.54, 5.965, -10.819], [-1.539, 5.965, -10.819], [0.002, 3.961, -10.282], [0.002, 8.315, -10.282], [1.539, 2.202, -8.475], [-1.539, 2.202, -8.475], [-0.0, 3.239, -8.388], [-0.0, 7.593, -8.387], [1.538, 5.436, -6.934], [-1.54, 5.436, -6.934], [-0.0, 4.363, -6.934], [-0.001, 0.01, -6.934], [-1.539, 6.534, -5.399], [0.0, 7.621, -5.38], [-1.539, 2.18, -5.399], [0.0, 3.268, -5.38], [-3.079, 4.354, -3.848], [-1.539, 5.442, -3.848], [0.0, 4.354, -3.848], [1.539, 5.442, -3.848], [-1.539, 6.531, -2.309], [0.0, 7.619, -2.309], [-1.539, 2.177, -2.309], [0.0, 3.265, -2.309], [-3.079, 4.354, -0.77], [-1.539, 5.442, -0.77], [0.0, 4.354, -0.77], [1.539, 5.442, -0.77], [-1.539, 6.531, 0.77], [0.0, 7.619, 0.77], [-1.539, 2.177, 0.77], [0.0, 3.265, 0.77], [-3.079, 4.354, 2.309], [-1.539, 5.442, 2.309], [0.0, 4.354, 2.309], [1.539, 5.442, 2.309], [-1.539, 6.531, 3.848], [0.0, 7.619, 3.848], [-1.539, 2.177, 3.848], [0.0, 3.265, 3.848], [-3.077, 4.356, 5.4], [-1.538, 5.444, 5.379], [0.0, 4.356, 5.4], [1.54, 5.443, 5.379], [-1.54, 2.184, 6.934], [1.539, 2.184, 6.934], [-0.001, 7.61, 6.934], [0.0, 3.256, 6.934], [1.54, 5.413, 8.386], [-1.539, 5.412, 8.387], [0.001, 4.375, 8.476], [0.001, 0.022, 8.476], [1.55, 6.13, 10.284], [-1.529, 6.13, 10.284], [0.005, 3.781, 10.817], [0.005, 8.135, 10.817], [0.008, 5.926, 12.813], [0.008, 1.572, 12.813], [-1.532, 3.759, 12.8], [1.546, 3.759, 12.8], [0.01, 3.752, 14.917], [1.548, 5.935, 14.841], [0.01, 8.106, 14.917], [-1.53, 5.935, 14.841], [0.009, 1.576, 16.974], [1.549, 3.757, 16.974], [0.009, 5.93, 16.974], [-1.53, 3.757, 16.974], [0.01, 8.108, 19.032], [-1.53, 5.935, 19.108], [0.01, 3.754, 19.032], [1.548, 5.935, 19.108]]}, "structure_relaxed_in_r2scan": {"lattice_angstrom": [[3.079, 4.354, 0.0], [-3.079, 4.354, 0.0], [-1.532, 2.154, 33.89]], "species": ["Ga", "Ga", "Ir", "Ir", "Ir", "Ir", "Ga", "Ga", "Si", "Si", "C", "C", "C", "C", "Si", "Si", "Si", "C", "Si", "C", "Si", "C", "Si", "C", "Si", "C", "Si", "C", "Si", "C", "Si", "C", "Si", "C", "Si", "C", "Si", "C", "Si", "C", "Si", "C", "Si", "C", "Si", "C", "Si", "C", "Si", "Si", "C", "C", "C", "C", "Si", "Si", "Ga", "Ga", "Ir", "Ir", "Ir", "Ir", "Ga", "Ga", "Ir", "Ga", "Ir", "Ga", "Ir", "Ga", "Ir", "Ga", "Ir", "Ga", "Ir", "Ga"], "cartesian_positions_angstrom": [[0.001, 1.599, -12.77], [0.001, 5.952, -12.77], [-1.538, 3.768, -12.774], [1.54, 3.768, -12.774], [1.54, 5.993, -10.81], [-1.539, 5.993, -10.81], [0.001, 3.986, -10.259], [0.001, 8.34, -10.259], [1.54, 2.203, -8.452], [-1.539, 2.203, -8.452], [0.0, 3.229, -8.384], [0.0, 7.582, -8.384], [1.54, 5.425, -6.938], [-1.539, 5.425, -6.939], [0.0, 4.362, -6.918], [-0.0, 0.009, -6.918], [-1.539, 6.534, -5.393], [0.0, 7.617, -5.384], [-1.539, 2.181, -5.392], [0.001, 3.263, -5.384], [-3.079, 4.354, -3.848], [-1.539, 5.442, -3.848], [0.0, 4.354, -3.848], [1.539, 5.442, -3.848], [-1.539, 6.531, -2.309], [0.0, 7.619, -2.309], [-1.539, 2.177, -2.309], [0.0, 3.265, -2.309], [-3.079, 4.354, -0.77], [-1.539, 5.442, -0.77], [0.0, 4.354, -0.77], [1.539, 5.442, -0.77], [-1.539, 6.531, 0.77], [0.0, 7.619, 0.77], [-1.539, 2.177, 0.77], [0.0, 3.265, 0.77], [-3.079, 4.354, 2.309], [-1.539, 5.442, 2.309], [0.0, 4.354, 2.309], [1.539, 5.442, 2.309], [-1.539, 6.531, 3.848], [0.0, 7.619, 3.848], [-1.539, 2.177, 3.848], [0.0, 3.265, 3.848], [-3.078, 4.356, 5.394], [-1.538, 5.439, 5.385], [0.001, 4.356, 5.394], [1.54, 5.439, 5.385], [-1.538, 2.184, 6.921], [1.54, 2.184, 6.92], [0.001, 7.601, 6.941], [0.001, 3.247, 6.941], [1.541, 5.402, 8.386], [-1.538, 5.402, 8.386], [0.001, 4.377, 8.457], [0.002, 0.023, 8.457], [1.543, 6.153, 10.264], [-1.536, 6.153, 10.264], [0.005, 3.807, 10.816], [0.005, 8.161, 10.816], [0.007, 5.934, 12.786], [0.007, 1.58, 12.786], [-1.533, 3.763, 12.778], [1.545, 3.763, 12.778], [0.008, 3.772, 14.895], [1.547, 5.95, 14.815], [0.008, 8.126, 14.895], [-1.532, 5.95, 14.815], [0.008, 1.59, 16.952], [1.547, 3.766, 16.951], [0.008, 5.944, 16.952], [-1.531, 3.766, 16.951], [0.008, 8.121, 19.008], [-1.531, 5.945, 19.088], [0.008, 3.767, 19.008], [1.548, 5.945, 19.088]]}}, {"contact_face": "(100)", "contact_strains_percent": [1.7, -4.1], "area_angstrom2": 53.6, "formula": "C64Ga30Ir24Si64", "electron_barrier_eV": 0.85, "hole_barrier_eV": 1.37, "interface_energy_J_per_m2": 1.72, "k_mesh": [4, 4, 1], "largest_force_eV_per_angstrom": 0.073, "relaxation_settled": true, "thickest_mixed_layer_angstrom": 0.0, "contact_atoms": 54, "contact_atoms_over_3.6_angstrom_from_the_semiconductors": 38, "structure_from_the_learned_potential": {"lattice_angstrom": [[6.157, 0.0, 0.0], [0.0, 8.707, 0.0], [-1.539, -3.654, 39.7]], "species": ["Ga", "Ga", "Ga", "Ga", "Ga", "Ga", "Ir", "Ir", "Ir", "Ir", "Ir", "Ir", "Ga", "Ga", "Ga", "Ga", "Ga", "Ga", "Si", "Si", "C", "C", "C", "C", "Si", "Si", "C", "C", "Si", "Si", "Si", "Si", "C", "C", "Si", "Si", "C", "C", "C", "C", "Si", "Si", "C", "C", "Si", "Si", "Si", "Si", "C", "C", "Si", "C", "Si", "C", "Si", "C", "Si", "C", "Si", "C", "Si", "C", "Si", "C", "Si", "C", "Si", "C", "Si", "C", "Si", "C", "Si", "C", "Si", "C", "Si", "C", "Si", "C", "Si", "C", "Si", "C", "Si", "C", "Si", "C", "Si", "C", "Si", "C", "Si", "C", "Si", "C", "Si", "C", "Si", "C", "Si", "C", "Si", "C", "Si", "C", "Si", "C", "Si", "C", "Si", "C", "Si", "C", "C", "C", "Si", "Si", "Si", "Si", "C", "C", "Si", "Si", "C", "C", "C", "C", "Si", "Si", "C", "C", "Si", "Si", "Si", "Si", "C", "C", "Si", "Si", "C", "C", "C", "C", "Si", "Si", "Ga", "Ga", "Ga", "Ga", "Ga", "Ga", "Ir", "Ir", "Ir", "Ir", "Ir", "Ir", "Ga", "Ga", "Ga", "Ga", "Ga", "Ga", "Ir", "Ir", "Ir", "Ir", "Ir", "Ir", "Ga", "Ga", "Ga", "Ga", "Ga", "Ga", "Ir", "Ir", "Ir", "Ir", "Ir", "Ir"], "cartesian_positions_angstrom": [[3.08, 7.238, -16.766], [0.001, 7.238, -16.766], [3.083, 4.581, -16.634], [0.004, 4.581, -16.634], [0.002, 1.592, -16.742], [3.08, 1.592, -16.742], [1.537, 8.681, -15.43], [4.615, 8.681, -15.43], [1.54, 3.114, -15.296], [4.618, 3.114, -15.296], [1.538, 5.849, -14.132], [4.616, 5.849, -14.132], [1.527, 1.428, -13.525], [4.606, 1.428, -13.525], [3.075, 7.768, -13.566], [-0.004, 7.768, -13.566], [-0.001, 4.079, -13.315], [3.077, 4.079, -13.315], [1.539, 6.537, -11.653], [4.617, 6.537, -11.653], [3.078, 7.601, -11.548], [-0.001, 7.601, -11.548], [0.0, 3.264, -11.47], [3.079, 3.264, -11.47], [1.54, 2.239, -11.367], [4.619, 2.239, -11.366], [4.617, 5.452, -10.063], [1.539, 5.452, -10.063], [3.079, 8.69, -10.041], [0.0, 8.69, -10.042], [-0.0, 4.386, -10.01], [3.079, 4.386, -10.01], [1.539, 1.06, -9.962], [4.618, 1.06, -9.962], [1.539, 6.535, -8.499], [4.618, 6.535, -8.498], [3.079, 7.616, -8.484], [-0.0, 7.616, -8.484], [-0.0, 3.275, -8.466], [3.078, 3.276, -8.466], [1.539, 2.18, -8.442], [4.618, 2.18, -8.442], [4.618, 5.447, -6.944], [1.54, 5.447, -6.944], [3.079, -0.006, -6.935], [0.0, -0.006, -6.934], [0.0, 4.36, -6.931], [3.079, 4.36, -6.93], [4.618, 1.084, -6.918], [1.539, 1.084, -6.917], [4.618, 6.53, -5.394], [3.079, 3.268, -5.388], [4.618, 2.178, -5.385], [3.078, 7.618, -5.391], [1.539, 6.53, -5.394], [6.157, 3.269, -5.389], [1.539, 2.178, -5.385], [6.157, 7.618, -5.39], [0.0, 0.0, -3.848], [4.618, 5.442, -3.848], [0.0, 4.354, -3.848], [4.618, 1.088, -3.848], [3.079, 0.0, -3.848], [1.539, 5.442, -3.848], [3.079, 4.354, -3.848], [1.539, 1.088, -3.848], [1.539, 2.177, -2.309], [0.0, 7.619, -2.309], [1.539, 6.531, -2.309], [0.0, 3.265, -2.309], [4.618, 2.177, -2.309], [3.079, 7.619, -2.309], [4.618, 6.531, -2.309], [3.079, 3.265, -2.309], [3.079, 4.354, -0.77], [1.539, 1.088, -0.77], [3.079, 0.0, -0.77], [1.539, 5.442, -0.77], [6.157, 4.354, -0.77], [4.618, 1.088, -0.77], [6.157, 0.0, -0.77], [4.618, 5.442, -0.77], [4.618, 6.531, 0.77], [3.079, 3.265, 0.77], [4.618, 2.177, 0.77], [3.079, 7.619, 0.77], [1.539, 6.531, 0.77], [0.0, 3.265, 0.77], [1.539, 2.177, 0.77], [0.0, 7.619, 0.77], [0.0, 0.0, 2.309], [4.618, 5.442, 2.309], [0.0, 4.354, 2.309], [4.618, 1.088, 2.309], [3.079, 0.0, 2.309], [1.539, 5.442, 2.309], [3.079, 4.354, 2.309], [1.539, 1.088, 2.309], [1.539, 2.177, 3.848], [0.0, 7.619, 3.848], [1.539, 6.531, 3.848], [0.0, 3.265, 3.848], [4.618, 2.177, 3.848], [3.079, 7.619, 3.848], [4.618, 6.531, 3.848], [3.079, 3.265, 3.848], [3.079, 4.354, 5.386], [1.539, 1.086, 5.39], [3.078, -0.002, 5.395], [1.539, 5.443, 5.387], [-0.0, 4.354, 5.386], [4.617, 1.086, 5.39], [-0.0, -0.001, 5.395], [4.618, 5.444, 5.388], [3.078, 3.258, 6.917], [0.0, 3.259, 6.917], [1.539, 6.534, 6.93], [4.618, 6.535, 6.931], [1.539, 2.168, 6.935], [4.618, 2.169, 6.934], [3.078, 7.622, 6.943], [-0.0, 7.622, 6.943], [0.0, 4.354, 8.443], [3.079, 4.353, 8.443], [1.539, 5.449, 8.464], [4.618, 5.449, 8.465], [4.618, 1.084, 8.483], [1.539, 1.082, 8.483], [3.079, 0.001, 8.498], [-0.001, 0.002, 8.498], [0.0, 3.234, 9.963], [3.079, 3.234, 9.963], [1.539, 6.558, 10.01], [4.618, 6.559, 10.01], [4.618, 2.157, 10.042], [1.54, 2.157, 10.042], [3.078, 7.623, 10.059], [0.0, 7.623, 10.059], [0.0, 4.413, 11.368], [3.079, 4.413, 11.368], [1.539, 5.437, 11.471], [4.618, 5.437, 11.471], [1.54, 1.06, 11.542], [4.618, 1.06, 11.542], [3.079, -0.003, 11.647], [0.0, -0.003, 11.647], [1.542, 6.248, 13.322], [4.621, 6.248, 13.322], [1.538, 1.231, 13.558], [4.616, 1.231, 13.558], [3.074, 3.6, 13.526], [6.152, 3.6, 13.526], [3.077, 8.022, 14.13], [-0.001, 8.022, 14.13], [3.079, 5.273, 15.316], [0.0, 5.273, 15.316], [3.08, 2.131, 15.418], [0.001, 2.131, 15.418], [4.62, 3.752, 16.749], [1.541, 3.752, 16.749], [4.621, 6.71, 16.674], [1.542, 6.71, 16.674], [1.544, 0.668, 16.737], [4.622, 0.668, 16.737], [0.004, 5.173, 18.33], [0.003, 2.236, 18.303], [0.005, 8.037, 18.292], [3.082, 5.173, 18.33], [3.082, 2.236, 18.303], [3.084, 8.037, 18.292], [1.543, 6.614, 19.889], [1.543, 3.696, 19.822], [1.543, 0.79, 19.846], [4.622, 6.614, 19.889], [4.621, 3.696, 19.822], [4.622, 0.79, 19.846], [0.003, 5.138, 21.368], [0.006, 2.227, 21.401], [0.005, 8.076, 21.415], [3.082, 5.138, 21.368], [3.084, 2.227, 21.401], [3.083, 8.076, 21.415]]}, "structure_relaxed_in_r2scan": {"lattice_angstrom": [[6.157, 0.0, 0.0], [0.0, 8.707, 0.0], [-1.537, -3.627, 39.647]], "species": ["Ga", "Ga", "Ga", "Ga", "Ga", "Ga", "Ir", "Ir", "Ir", "Ir", "Ir", "Ir", "Ga", "Ga", "Ga", "Ga", "Ga", "Ga", "Si", "Si", "C", "C", "C", "C", "Si", "Si", "C", "C", "Si", "Si", "Si", "Si", "C", "C", "Si", "Si", "C", "C", "C", "C", "Si", "Si", "C", "C", "Si", "Si", "Si", "Si", "C", "C", "Si", "C", "Si", "C", "Si", "C", "Si", "C", "Si", "C", "Si", "C", "Si", "C", "Si", "C", "Si", "C", "Si", "C", "Si", "C", "Si", "C", "Si", "C", "Si", "C", "Si", "C", "Si", "C", "Si", "C", "Si", "C", "Si", "C", "Si", "C", "Si", "C", "Si", "C", "Si", "C", "Si", "C", "Si", "C", "Si", "C", "Si", "C", "Si", "C", "Si", "C", "Si", "C", "Si", "C", "Si", "C", "C", "C", "Si", "Si", "Si", "Si", "C", "C", "Si", "Si", "C", "C", "C", "C", "Si", "Si", "C", "C", "Si", "Si", "Si", "Si", "C", "C", "Si", "Si", "C", "C", "C", "C", "Si", "Si", "Ga", "Ga", "Ga", "Ga", "Ga", "Ga", "Ir", "Ir", "Ir", "Ir", "Ir", "Ir", "Ga", "Ga", "Ga", "Ga", "Ga", "Ga", "Ir", "Ir", "Ir", "Ir", "Ir", "Ir", "Ga", "Ga", "Ga", "Ga", "Ga", "Ga", "Ir", "Ir", "Ir", "Ir", "Ir", "Ir"], "cartesian_positions_angstrom": [[3.079, 7.225, -16.733], [0.0, 7.225, -16.733], [3.08, 4.586, -16.563], [0.001, 4.586, -16.563], [0.0, 1.568, -16.727], [3.079, 1.568, -16.727], [1.539, 8.662, -15.416], [4.618, 8.662, -15.416], [1.54, 3.076, -15.314], [4.619, 3.076, -15.314], [1.539, 5.849, -14.145], [4.617, 5.849, -14.145], [1.536, 1.407, -13.521], [4.615, 1.407, -13.521], [3.078, 7.742, -13.556], [-0.001, 7.742, -13.556], [-0.0, 4.088, -13.317], [3.078, 4.088, -13.317], [1.539, 6.537, -11.64], [4.617, 6.537, -11.64], [3.078, 7.6, -11.542], [-0.0, 7.6, -11.542], [-0.001, 3.264, -11.483], [3.078, 3.264, -11.483], [1.539, 2.236, -11.382], [4.617, 2.236, -11.382], [4.617, 5.448, -10.061], [1.539, 5.448, -10.061], [3.078, 8.697, -10.029], [-0.001, 8.697, -10.029], [-0.001, 4.381, -10.013], [3.078, 4.381, -10.013], [1.539, 1.064, -9.96], [4.617, 1.064, -9.96], [1.539, 6.538, -8.499], [4.617, 6.537, -8.499], [3.078, 7.617, -8.481], [-0.001, 7.617, -8.481], [-0.0, 3.274, -8.468], [3.078, 3.274, -8.468], [1.539, 2.181, -8.444], [4.618, 2.181, -8.444], [4.618, 5.447, -6.946], [1.539, 5.447, -6.947], [3.078, -0.003, -6.933], [-0.0, -0.004, -6.933], [-0.0, 4.358, -6.932], [3.078, 4.358, -6.932], [4.618, 1.088, -6.919], [1.539, 1.088, -6.918], [4.618, 6.53, -5.396], [3.078, 3.27, -5.389], [4.618, 2.178, -5.384], [3.078, 7.619, -5.391], [1.539, 6.53, -5.396], [6.157, 3.27, -5.389], [1.539, 2.178, -5.384], [6.157, 7.619, -5.391], [0.0, 0.0, -3.848], [4.618, 5.442, -3.848], [0.0, 4.354, -3.848], [4.618, 1.088, -3.848], [3.079, 0.0, -3.848], [1.539, 5.442, -3.848], [3.079, 4.354, -3.848], [1.539, 1.088, -3.848], [1.539, 2.177, -2.309], [0.0, 7.619, -2.309], [1.539, 6.531, -2.309], [0.0, 3.265, -2.309], [4.618, 2.177, -2.309], [3.079, 7.619, -2.309], [4.618, 6.531, -2.309], [3.079, 3.265, -2.309], [3.079, 4.354, -0.77], [1.539, 1.088, -0.77], [3.079, 0.0, -0.77], [1.539, 5.442, -0.77], [6.157, 4.354, -0.77], [4.618, 1.088, -0.77], [6.157, 0.0, -0.77], [4.618, 5.442, -0.77], [4.618, 6.531, 0.77], [3.079, 3.265, 0.77], [4.618, 2.177, 0.77], [3.079, 7.619, 0.77], [1.539, 6.531, 0.77], [0.0, 3.265, 0.77], [1.539, 2.177, 0.77], [0.0, 7.619, 0.77], [0.0, 0.0, 2.309], [4.618, 5.442, 2.309], [0.0, 4.354, 2.309], [4.618, 1.088, 2.309], [3.079, 0.0, 2.309], [1.539, 5.442, 2.309], [3.079, 4.354, 2.309], [1.539, 1.088, 2.309], [1.539, 2.177, 3.848], [0.0, 7.619, 3.848], [1.539, 6.531, 3.848], [0.0, 3.265, 3.848], [4.618, 2.177, 3.848], [3.079, 7.619, 3.848], [4.618, 6.531, 3.848], [3.079, 3.265, 3.848], [3.079, 4.354, 5.384], [1.539, 1.088, 5.392], [3.079, -0.002, 5.396], [1.539, 5.446, 5.39], [0.0, 4.355, 5.384], [4.618, 1.088, 5.392], [0.0, -0.001, 5.396], [4.618, 5.446, 5.39], [3.079, 3.263, 6.92], [0.0, 3.264, 6.92], [1.539, 6.534, 6.933], [4.618, 6.534, 6.933], [1.539, 2.172, 6.934], [4.618, 2.172, 6.934], [3.079, 7.622, 6.949], [-0.0, 7.622, 6.949], [0.0, 4.357, 8.445], [3.079, 4.357, 8.445], [1.54, 5.45, 8.471], [4.618, 5.45, 8.471], [4.618, 1.085, 8.483], [1.539, 1.085, 8.483], [3.079, 0.005, 8.501], [0.0, 0.005, 8.501], [0.0, 3.24, 9.963], [3.079, 3.24, 9.963], [1.539, 6.556, 10.016], [4.618, 6.556, 10.016], [4.618, 2.165, 10.031], [1.539, 2.165, 10.031], [3.079, 7.622, 10.065], [0.0, 7.622, 10.065], [0.0, 4.409, 11.387], [3.079, 4.409, 11.387], [1.54, 5.438, 11.488], [4.618, 5.438, 11.488], [1.54, 1.068, 11.544], [4.618, 1.068, 11.544], [3.079, 0.004, 11.643], [0.0, 0.004, 11.643], [1.54, 6.269, 13.323], [4.619, 6.269, 13.323], [1.54, 1.209, 13.559], [4.619, 1.209, 13.559], [3.078, 3.585, 13.531], [6.156, 3.585, 13.531], [3.079, 8.028, 14.15], [0.001, 8.028, 14.15], [3.081, 5.25, 15.318], [0.002, 5.25, 15.318], [3.08, 2.124, 15.419], [0.002, 2.124, 15.419], [4.62, 3.74, 16.738], [1.542, 3.74, 16.738], [4.62, 6.731, 16.603], [1.542, 6.731, 16.603], [1.542, 0.671, 16.725], [4.62, 0.671, 16.726], [0.003, 5.166, 18.315], [0.003, 2.23, 18.328], [0.003, 8.019, 18.264], [3.082, 5.166, 18.315], [3.081, 2.23, 18.328], [3.081, 8.019, 18.264], [1.542, 6.603, 19.859], [1.542, 3.703, 19.797], [1.542, 0.781, 19.831], [4.621, 6.603, 19.859], [4.621, 3.703, 19.797], [4.621, 0.781, 19.831], [0.003, 5.134, 21.327], [0.004, 2.233, 21.384], [0.003, 8.069, 21.348], [3.082, 5.134, 21.327], [3.082, 2.233, 21.384], [3.082, 8.069, 21.348]]}}, {"contact_face": "(110)", "contact_strains_percent": [1.7, 1.7], "area_angstrom2": 40.2, "formula": "C40Ga22Ir20Si42", "electron_barrier_eV": 0.81, "hole_barrier_eV": 1.42, "interface_energy_J_per_m2": 1.8, "rough_electron_barriers_at_the_semiconductors_upper_and_lower_faces_from_the_field_in_its_middle_eV": [0.48, 1.14], "k_mesh": [6, 4, 1], "largest_force_eV_per_angstrom": 0.047, "relaxation_settled": true, "thickest_mixed_layer_angstrom": 0.0, "contact_atoms": 42, "contact_atoms_over_3.6_angstrom_from_the_semiconductors": 30, "structure_from_the_learned_potential": {"lattice_angstrom": [[3.079, 4.354, 0.0], [-6.157, 4.354, 0.0], [-1.22, 1.56, 36.913]], "species": ["Ga", "Ga", "Ga", "Ir", "Ir", "Ir", "Ir", "Ir", "Ga", "Ga", "Ga", "Ga", "Si", "Si", "C", "C", "C", "Si", "Si", "C", "Si", "C", "Si", "C", "Si", "C", "Si", "C", "C", "Si", "Si", "C", "Si", "C", "Si", "C", "Si", "C", "Si", "C", "Si", "C", "Si", "C", "Si", "C", "Si", "C", "Si", "C", "Si", "C", "Si", "C", "Si", "C", "Si", "C", "Si", "C", "Si", "C", "Si", "C", "Si", "C", "Si", "C", "Si", "C", "Si", "C", "Si", "C", "Si", "C", "Si", "C", "C", "Si", "Si", "Si", "C", "C", "C", "Si", "C", "C", "Si", "Si", "Si", "Si", "C", "Si", "Ir", "Ir", "Ga", "Ga", "Ga", "Ir", "Ir", "Ir", "Ir", "Ga", "Ga", "Ga", "Ir", "Ga", "Ir", "Ga", "Ir", "Ga", "Ir", "Ga", "Ir", "Ga", "Ir", "Ga", "Ir", "Ga", "Ir", "Ga", "Ir", "Ga"], "cartesian_positions_angstrom": [[1.316, 3.656, -14.458], [-3.72, 5.245, -14.398], [-2.68, 2.19, -14.398], [-1.234, 4.439, -14.592], [-2.103, 7.329, -14.343], [-0.2, 1.346, -14.051], [-3.018, 3.822, -12.455], [0.002, 3.68, -12.335], [-3.379, 8.074, -12.246], [-1.393, 5.968, -11.966], [-4.824, 5.934, -11.843], [-1.631, 1.868, -11.731], [-3.068, 4.369, -10.074], [0.008, 4.369, -10.035], [-1.541, 5.443, -9.975], [-4.624, 5.391, -9.931], [-1.535, 1.073, -9.907], [-0.012, 0.036, -9.906], [-1.532, 6.538, -8.498], [-3.077, 3.267, -8.499], [1.528, 2.18, -8.477], [0.0, 3.265, -8.477], [-1.539, 2.199, -8.459], [-3.085, 7.595, -8.447], [-3.078, 4.359, -6.953], [-1.537, 5.447, -6.938], [0.002, 4.361, -6.94], [-4.622, 5.442, -6.926], [-1.539, 1.096, -6.917], [-0.003, 0.002, -6.919], [-1.537, 6.529, -5.398], [-3.079, 3.27, -5.396], [-4.619, 6.53, -5.392], [-3.079, 7.616, -5.383], [-1.539, 2.181, -5.389], [0.001, 3.269, -5.39], [-3.079, 4.354, -3.848], [-1.539, 5.442, -3.848], [-6.157, 4.354, -3.848], [-4.618, 5.442, -3.848], [0.0, 4.354, -3.848], [-1.539, 1.088, -3.848], [-1.539, 6.531, -2.309], [-3.079, 3.265, -2.309], [-4.618, 6.531, -2.309], [-3.079, 7.619, -2.309], [-1.539, 2.177, -2.309], [0.0, 3.265, -2.309], [-3.079, 4.354, -0.77], [-1.539, 5.442, -0.77], [-6.157, 4.354, -0.77], [-4.618, 5.442, -0.77], [0.0, 4.354, -0.77], [-1.539, 1.088, -0.77], [-1.539, 6.531, 0.77], [-3.079, 3.265, 0.77], [-4.618, 6.531, 0.77], [-3.079, 7.619, 0.77], [-1.539, 2.177, 0.77], [0.0, 3.265, 0.77], [-3.079, 4.354, 2.309], [-1.539, 5.442, 2.309], [-6.157, 4.354, 2.309], [-4.618, 5.442, 2.309], [0.0, 4.354, 2.309], [-1.539, 1.088, 2.309], [-1.539, 6.531, 3.848], [-3.079, 3.265, 3.848], [-4.618, 6.531, 3.848], [-3.079, 7.619, 3.848], [-1.539, 2.177, 3.848], [0.0, 3.265, 3.848], [-3.082, 4.362, 5.365], [-1.541, 5.436, 5.377], [-6.156, 4.356, 5.395], [-4.618, 5.45, 5.394], [0.001, 4.342, 5.42], [-1.539, 1.081, 5.393], [-3.078, 3.25, 6.867], [-1.55, 6.533, 6.897], [-1.543, 2.164, 6.931], [1.553, 2.176, 6.951], [-3.084, 7.643, 6.952], [0.004, 3.246, 6.996], [-1.52, 5.419, 8.42], [-3.053, 4.293, 8.401], [-4.589, 5.402, 8.481], [-1.579, 1.119, 8.509], [-0.006, 0.038, 8.526], [-0.002, 4.314, 8.608], [-1.408, 6.607, 9.834], [-1.909, 2.422, 9.87], [-2.977, 7.558, 9.926], [-4.462, 6.437, 10.052], [-0.096, 3.446, 10.864], [-0.242, 6.325, 11.812], [-2.179, 4.536, 11.923], [-2.811, 7.563, 11.986], [-0.892, 1.332, 12.044], [-4.489, 5.49, 12.219], [-1.376, 3.047, 14.021], [-2.299, 6.02, 14.128], [-0.248, 0.185, 14.214], [0.177, 5.172, 14.047], [-3.871, 3.766, 14.027], [1.196, 2.566, 14.096], [-3.362, 2.381, 16.207], [-0.796, 1.699, 16.193], [-4.35, 5.312, 16.215], [-1.838, 4.535, 16.176], [0.715, 3.869, 16.221], [-2.826, 7.45, 16.243], [-2.302, 6.01, 18.309], [0.232, 5.305, 18.314], [-0.315, 0.228, 18.282], [-3.875, 3.847, 18.286], [-1.299, 3.12, 18.315], [1.256, 2.388, 18.285], [-4.445, 5.298, 20.312], [-1.84, 4.488, 20.457], [0.744, 3.842, 20.414], [-2.86, 7.508, 20.377], [-3.338, 2.391, 20.384], [-0.801, 1.695, 20.535]]}, "structure_relaxed_in_r2scan": {"lattice_angstrom": [[3.079, 4.354, 0.0], [-6.157, 4.354, 0.0], [-1.129, 1.634, 36.868]], "species": ["Ga", "Ga", "Ga", "Ir", "Ir", "Ir", "Ir", "Ir", "Ga", "Ga", "Ga", "Ga", "Si", "Si", "C", "C", "C", "Si", "Si", "C", "Si", "C", "Si", "C", "Si", "C", "Si", "C", "C", "Si", "Si", "C", "Si", "C", "Si", "C", "Si", "C", "Si", "C", "Si", "C", "Si", "C", "Si", "C", "Si", "C", "Si", "C", "Si", "C", "Si", "C", "Si", "C", "Si", "C", "Si", "C", "Si", "C", "Si", "C", "Si", "C", "Si", "C", "Si", "C", "Si", "C", "Si", "C", "Si", "C", "Si", "C", "C", "Si", "Si", "Si", "C", "C", "C", "Si", "C", "C", "Si", "Si", "Si", "Si", "C", "Si", "Ir", "Ir", "Ga", "Ga", "Ga", "Ir", "Ir", "Ir", "Ir", "Ga", "Ga", "Ga", "Ir", "Ga", "Ir", "Ga", "Ir", "Ga", "Ir", "Ga", "Ir", "Ga", "Ir", "Ga", "Ir", "Ga", "Ir", "Ga", "Ir", "Ga"], "cartesian_positions_angstrom": [[1.307, 3.634, -14.415], [-3.754, 5.195, -14.336], [-2.706, 2.086, -14.351], [-1.274, 4.398, -14.63], [-2.139, 7.27, -14.304], [-0.141, 1.327, -14.0], [-2.968, 3.772, -12.462], [-0.043, 3.755, -12.337], [-3.396, 8.123, -12.232], [-1.374, 6.074, -11.885], [-4.892, 6.079, -11.778], [-1.584, 1.89, -11.688], [-3.06, 4.362, -10.076], [0.0, 4.381, -10.031], [-1.551, 5.449, -9.956], [-4.617, 5.381, -9.947], [-1.528, 1.056, -9.895], [-0.005, 0.02, -9.902], [-1.532, 6.539, -8.471], [-3.074, 3.265, -8.503], [1.533, 2.177, -8.47], [0.002, 3.262, -8.482], [-1.536, 2.194, -8.448], [-3.082, 7.591, -8.436], [-3.075, 4.359, -6.953], [-1.534, 5.443, -6.927], [0.005, 4.359, -6.939], [-4.621, 5.438, -6.928], [-1.538, 1.093, -6.911], [-0.004, 0.003, -6.915], [-1.536, 6.529, -5.393], [-3.078, 3.269, -5.396], [-4.618, 6.529, -5.391], [-3.078, 7.616, -5.382], [-1.54, 2.181, -5.386], [0.002, 3.266, -5.39], [-3.079, 4.354, -3.848], [-1.539, 5.442, -3.848], [-6.157, 4.354, -3.848], [-4.618, 5.442, -3.848], [0.0, 4.354, -3.848], [-1.539, 1.088, -3.848], [-1.539, 6.531, -2.309], [-3.079, 3.265, -2.309], [-4.618, 6.531, -2.309], [-3.079, 7.619, -2.309], [-1.539, 2.177, -2.309], [0.0, 3.265, -2.309], [-3.079, 4.354, -0.77], [-1.539, 5.442, -0.77], [-6.157, 4.354, -0.77], [-4.618, 5.442, -0.77], [0.0, 4.354, -0.77], [-1.539, 1.088, -0.77], [-1.539, 6.531, 0.77], [-3.079, 3.265, 0.77], [-4.618, 6.531, 0.77], [-3.079, 7.619, 0.77], [-1.539, 2.177, 0.77], [0.0, 3.265, 0.77], [-3.079, 4.354, 2.309], [-1.539, 5.442, 2.309], [-6.157, 4.354, 2.309], [-4.618, 5.442, 2.309], [0.0, 4.354, 2.309], [-1.539, 1.088, 2.309], [-1.539, 6.531, 3.848], [-3.079, 3.265, 3.848], [-4.618, 6.531, 3.848], [-3.079, 7.619, 3.848], [-1.539, 2.177, 3.848], [0.0, 3.265, 3.848], [-3.087, 4.358, 5.364], [-1.547, 5.436, 5.382], [-6.162, 4.354, 5.394], [-4.621, 5.448, 5.397], [-0.003, 4.342, 5.415], [-1.543, 1.08, 5.39], [-3.087, 3.252, 6.864], [-1.56, 6.538, 6.897], [-1.553, 2.162, 6.923], [1.544, 2.175, 6.951], [-3.095, 7.644, 6.952], [-0.006, 3.244, 6.989], [-1.535, 5.42, 8.429], [-3.069, 4.293, 8.405], [-4.606, 5.407, 8.49], [-1.601, 1.123, 8.509], [-0.023, 0.043, 8.524], [-0.012, 4.312, 8.588], [-1.439, 6.617, 9.83], [-1.91, 2.404, 9.887], [-3.006, 7.572, 9.939], [-4.47, 6.427, 10.062], [-0.097, 3.426, 10.85], [-0.245, 6.388, 11.819], [-2.128, 4.562, 11.954], [-2.784, 7.582, 11.985], [-0.873, 1.355, 12.077], [-4.447, 5.459, 12.221], [-1.352, 3.069, 14.01], [-2.242, 6.039, 14.154], [-0.238, 0.192, 14.219], [0.212, 5.184, 14.025], [-3.847, 3.789, 14.035], [1.238, 2.564, 14.064], [-3.322, 2.413, 16.211], [-0.782, 1.699, 16.173], [-4.348, 5.324, 16.221], [-1.811, 4.555, 16.173], [0.72, 3.866, 16.189], [-2.815, 7.452, 16.232], [-2.284, 6.025, 18.3], [0.254, 5.304, 18.299], [-0.31, 0.218, 18.26], [-3.85, 3.861, 18.279], [-1.263, 3.123, 18.297], [1.266, 2.394, 18.284], [-4.433, 5.294, 20.3], [-1.804, 4.493, 20.427], [0.759, 3.858, 20.413], [-2.85, 7.54, 20.347], [-3.29, 2.401, 20.356], [-0.77, 1.701, 20.539]]}}], "notes_on_the_results": {"notes": ["the search could add or remove atoms at the chemical potentials given, as if from a reservoir, and the interface energy includes what that gained; had the two crystals been their only source, with pure elements left over, the same cells would give 1.93 J/m², or less if those elements reacted in turn"]}, "run_times": ["structure search with the learned potential PET-MAD, 3 runs (76 to 182 atoms): 434 to 659 s each on 16 vCPUs (AMD EPYC).", "r²SCAN relaxation in our DFT code, 3 runs (76 to 182 atoms): 132 to 251 s each on 16 vCPUs (Intel Xeon).", "r²SCAN single point in our DFT code (76 atoms): 265 s on 16 vCPUs (Intel Xeon).", "r²SCAN single point in our DFT code, 2 runs (124 to 182 atoms): 155 to 239 s each on 16 vCPUs (Intel Xeon)."]}